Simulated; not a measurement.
{"formula": "BaBAsS4", "space_group": "Pnma", "property": "electronic permittivity and Born charges", "method": {"name": "HSE06 perturbation theory, with the ions held, on the structure from r²SCAN+rVV10", "program": "dft", "known_error": "In our tests of HSE06 on 19 crystals without moments, the electronic permittivity was typically 2% from the measured one, and at worst 35% too low."}, "notes": ["The indices and the reflectance, at normal incidence, hold well below the gap and above the vibrations, and the polarisability is by Clausius and Mossotti's relation. A single permittivity is a mean over directions, and the single index and the reflectance follow from the mean electronic permittivity. The principal indices are listed lowest first, and the birefringence is their spread.", "Tensors have x along a and y in the plane of a and b, and a Born tensor is that of the atom at its site's listed position, with a row for each direction of the field. An element's sites are numbered in the structure's order.", "The structure's stability wasn't tested in HSE06.", "The remaining notes are on the crystal's structure and ground state.", "The gap in r²SCAN+rVV10 is typically 20 to 30% too narrow, by our tests."], "caution": "Some of these results are doubtful; see the notes after them.", "structure": {"cell": {"a": 9.589, "b": 6.13, "c": 11.722}, "sites": [["Ba", "4c", 0.0233, 0.25, 0.1697], ["B", "4c", 0.3095, 0.25, 0.955], ["As", "4c", 0.1967, 0.25, 0.524], ["S", "4c", 0.3416, 0.25, 0.1034], ["S", "4c", 0.4139, 0.25, 0.5872], ["S", "8d", 0.214, 0.5002, 0.3731]], "relaxed_in": "r²SCAN+rVV10", "starting_structure": "a guess, made by putting other elements into another crystal's structure, and relaxing or resizing it with learned potentials"}, "values": {"electronic_permittivity": 4.83, "refractive_index": 2.2, "principal_refractive_indices": [2.004, 2.107, 2.459], "birefringence": 0.455, "reflectance_below_the_gap": 0.14, "electronic_polarisability_Å3_per_formula_unit": 23.1, "electronic_permittivity_tensor": [[4.02, 0, 0], [0, 6.05, 0], [0, 0, 4.44]], "born_charges_e": [{"site": "Ba", "mean": 2.73, "tensor": [[2.78, 0, 0.12], [0, 2.34, 0], [0.23, 0, 3.09]]}, {"site": "B", "mean": 1.63, "tensor": [[0.12, 0, 0.65], [0, 3.18, 0], [0.38, 0, 1.59]]}, {"site": "As", "mean": 2.23, "tensor": [[1.79, 0, 0.62], [0, 3.44, 0], [0.69, 0, 1.46]]}, {"site": "S1", "mean": -1.94, "tensor": [[-1.29, 0, -0.44], [0, -2.21, 0], [-0.19, 0, -2.31]]}, {"site": "S2", "mean": -1.68, "tensor": [[-2.04, 0, -0.08], [0, -1.6, 0], [-0.55, 0, -1.41]]}, {"site": "S3", "mean": -1.49, "tensor": [[-0.68, 0.22, -0.03], [0.02, -2.57, 0.08], [0.11, -0.31, -1.21]]}]}, "ground_state": {"method": "r²SCAN+rVV10", "program": "dft", "energy_above_hull_meV_per_atom": 0, "magnetic_order": "none"}, "notes_on_the_results": {"notes": ["Those differ slightly, which adds to the error of any difference between the runs, and can by itself fail a check.", "The field's k-mesh was a little too coarse. So HSE06's response is corrected by two thirds of the change that r²SCAN shows from that mesh to a converged one, since HSE06's electronic permittivity changed by about that share in our tests. Uncorrected, the mean electronic permittivity is 4.79."]}, "run_times": {"this_property": ["HSE06 single point (28 atoms, 12 k-points): 32 s on 16 vCPUs (AMD EPYC).", "HSE06 DFPT permittivity and Born charges with their ground state (28 atoms, 12 k-points): 25 min on 32 vCPUs (AMD EPYC).", "r²SCAN DFPT permittivity and Born charges with their ground state (28 atoms, 12 k-points): 2.2 min on 16 vCPUs (AMD EPYC).", "r²SCAN DFPT permittivity and Born charges with their ground state (28 atoms, 24 k-points, further k-points of its own for the field's response): 90 s on 16 vCPUs (AMD EPYC).", "Together these used 15 vCPU-hours."]}}